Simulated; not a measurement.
{"formula": "TlHg5Br11", "space_group": "C2/m", "property": "electric field gradients and quadrupole couplings", "method": {"name": "r²SCAN+rVV10", "program": "dft", "known_error": "These runs use's own PAW data, which differ from the ground state's."}, "notes": ["The gradients are for atoms at rest. Vzz is the tensor's principal value of largest size. A coupling is the size of eQVzz/h, for the isotope's tabulated quadrupole moment Q (Stone, IAEA, INDC(NDS)-0833, 2021). A site's number counts its element's sites in the structure's order.", "Spin–orbit coupling is left out, which can move the gradients at and beside Tl and Hg. In our tests it moved some heavy elements' by next to nothing, and Bi's in Bi₂Se₃ by over half.", "The remaining notes are on the crystal's structure and ground state.", "Without spin–orbit coupling, the gap in r²SCAN+rVV10 of a halide of Tl or Pb is typically about 10% too narrow.", "With spin–orbit coupling a gap in r²SCAN+rVV10 is usually too narrow, so it needn't be nearer the real one than the gap without."], "structure": {"cell": {"a": 12.01, "b": 14.783, "c": 6.727, "beta": 117.83}, "sites": [["Tl", "2a", 0, 0, 0], ["Hg", "2b", 0, 0.5, 0], ["Hg", "8j", 0.1856, 0.1674, 0.6851], ["Br", "2c", 0, 0, 0.5], ["Br", "4i", 0.3514, 0, 0.5957], ["Br", "8j", 0.0754, 0.221, 0.2912], ["Br", "8j", 0.205, 0.3774, 0.9163]], "relaxed_in": "r²SCAN+rVV10", "starting_structure": "a calculated one from the Materials Project"}, "values": {"sites": {"Tl": {"Vzz_1e21_V_per_m2": -11.1, "asymmetry": 0.41}, "Hg1": {"Vzz_1e21_V_per_m2": -51.7, "asymmetry": 0.24, "Vzz_axis": "towards a neighbouring Br", "isotope": "201Hg", "quadrupole_coupling_size_MHz": 484, "highest_NQR_line_MHz": 244}, "Hg2": {"Vzz_1e21_V_per_m2": -48.9, "asymmetry": 0.14, "Vzz_axis": "towards a neighbouring Br", "isotope": "201Hg", "quadrupole_coupling_size_MHz": 457, "highest_NQR_line_MHz": 230}, "Br1": {"Vzz_1e21_V_per_m2": -5.32, "asymmetry": 0.06, "isotope": "79Br", "quadrupole_coupling_size_MHz": 39.7, "highest_NQR_line_MHz": 19.9}, "Br2": {"Vzz_1e21_V_per_m2": 48.1, "asymmetry": 0.08, "isotope": "79Br", "quadrupole_coupling_size_MHz": 359, "highest_NQR_line_MHz": 180}, "Br3": {"Vzz_1e21_V_per_m2": 43.8, "asymmetry": 0.25, "isotope": "79Br", "quadrupole_coupling_size_MHz": 327, "highest_NQR_line_MHz": 165}, "Br4": {"Vzz_1e21_V_per_m2": 46.5, "asymmetry": 0.12, "isotope": "79Br", "quadrupole_coupling_size_MHz": 347, "highest_NQR_line_MHz": 174}}}, "ground_state": {"method": "r²SCAN+rVV10", "program": "dft", "energy_above_hull_meV_per_atom": 7, "magnetic_order": "none"}, "notes_on_the_results": {"notes": ["We haven't compared a gradient at Tl, Hg1 and Hg2 with measurement, so the known error doesn't cover it."]}, "run_times": {"this_property": ["r²SCAN+rVV10 single point with electric field gradients (17 atoms, 72 k-points): 37 s on 4 vCPUs (Intel Xeon)."]}}